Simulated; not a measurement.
{"formula": "Ta2Ru3Ge2", "space_group": "R3m", "property": "relaxed structure and formation energy", "method": {"name": "r²SCAN", "program": "dft", "known_error": "On alloys and other crystals with few anions or none in our tests, it missed measured formation enthalpies by 0.05 eV per atom and volumes by 1.5% on average. Its competing phases and elements may have used any of our builds. Put on one zero, their energies agreed within 0.13 meV per atom in nine of ten, but about one magnetic run in fifty ended in another state."}, "notes": ["A learned potential took the relaxation's first steps, and DFT finished it. No distortion of lower symmetry was looked for, except any that an order of spins or orbitals brings, so the crystal may be unstable against one.", "The values with spin–orbit coupling rest on a further run, with no atom moved. All the others leave it out.", "The hull is built from a list of measured and predicted phases of these elements, in the same method. Most of those were relaxed by a learned potential and then loosely by DFT, which in a few left the potential's cell as it was.", "In our tests the cohesive energies of 22 transition metals missed by 0.4 eV per atom on average, and a compound carries its elements' errors in proportion.", "A label such as Ta1 counts that element's sites, in the structure's order.", "The formation energy is relative to bcc Ta, hcp Ru and diamond Ge.", "Our list of phases has no other structure of this formula, so none was compared.", "In an intermetallic compound, boride, carbide or silicide of a transition metal, the gap in r²SCAN can be too wide as well as too narrow."], "caution": "Some of these results are doubtful; see the notes after them.", "structure": {"cell": {"a": 4.285, "c": 20.887}, "sites": [["Ta", "3a", 0, 0, 0], ["Ta", "3a", 0, 0, 0.4908], ["Ru", "3a", 0, 0, 0.1226], ["Ru", "3a", 0, 0, 0.619], ["Ru", "3a", 0, 0, 0.8719], ["Ge", "3a", 0, 0, 0.2535], ["Ge", "3a", 0, 0, 0.7413]], "relaxed_in": "r²SCAN", "before_relaxation": {"source": "a calculated one from the Open Quantum Materials Database", "space_group": "R3m", "cell": {"a": 4.314, "c": 21.046}, "sites": [["Ta", "3a", 0, 0, 0], ["Ta", "3a", 0, 0, 0.4905], ["Ru", "3a", 0, 0, 0.1224], ["Ru", "3a", 0, 0, 0.619], ["Ru", "3a", 0, 0, 0.8717], ["Ge", "3a", 0, 0, 0.2532], ["Ge", "3a", 0, 0, 0.7411]]}}, "values": {"formation_energy_eV_per_atom": -0.469, "energy_above_hull_meV_per_atom": 0, "cohesive_energy_eV_per_atom": 6.55, "band_gap_eV": 0.49, "gap_is_direct": false, "least_direct_gap_eV": 1.3, "density_g_per_cm3": 12.16, "volume_Å3_per_atom": 15.81, "magnetic_order": "none", "formation_energy_with_spin_orbit_eV_per_atom": -0.47, "band_gap_with_spin_orbit_eV": 0.48, "least_direct_gap_with_spin_orbit_eV": 1.23, "dimensions_of_bonding": 3, "is_polar": true, "nearest_neighbours_Å": {"Ru–Ge": 2.55, "Ta–Ru": 2.56}, "neighbours": {"Ta1": "5 Ru (1 at 2.56, 3 at 2.67 and 1 at 2.68 Å) and 6 Ge (3 at 2.92 and 3 at 2.98 Å)", "Ta2": "7 Ru (3 at 2.58, 3 at 2.67 and 1 at 2.68 Å) and 6 Ge (3 at 3.02 and 3 at 3.19 Å)", "Ru1": "4 Ta (1 at 2.56 and 3 at 2.58 Å), 4 Ge (3 at 2.67 and 1 at 2.73 Å) and 3 Ru at 3.02 Å", "Ru2": "4 Ge (1 at 2.55 and 3 at 2.56 Å), 4 Ta (3 at 2.67 and 1 at 2.68 Å) and 3 Ru at 2.99 Å", "Ru3": "4 Ta (3 at 2.67 and 1 at 2.68 Å), 4 Ge (3 at 2.67 and 1 at 2.73 Å) and 6 Ru (3 at 2.99 and 3 at 3.02 Å)", "Ge1": "7 Ru (3 at 2.56, 3 at 2.67 and 1 at 2.73 Å) and 6 Ta (3 at 2.98 and 3 at 3.19 Å)", "Ge2": "5 Ru (1 at 2.55, 3 at 2.67 and 1 at 2.73 Å) and 6 Ta (3 at 2.92 and 3 at 3.02 Å)"}, "lowest_mixture_of_other_formulas": [{"formula": "Ru2TaGe", "space_group": "I4/mmm", "share_of_atoms": 0.571, "formation_energy_eV_per_atom": -0.4, "structure_is_from": "OQMD"}, {"formula": "TaRuGe", "space_group": "Ima2", "share_of_atoms": 0.429, "formation_energy_eV_per_atom": -0.409, "structure_is_by_analogy": true}], "energy_above_that_mixture_meV_per_atom": -66}, "notes_on_the_results": {"notes": ["With a gap as narrow as this crystal's, r²SCAN can put the wrong valley lowest, as it does in Ge.", "The relaxed crystal is itself among the listed phases, one from OQMD.", "No moments survive from a start with parallel spins.", "The band gap is indirect, from Γ to the zone-boundary point k = (0, 0.5, 1). The least direct gap lies at Γ. Here k is in the reciprocal axes of the conventional cell."]}, "run_times": {"relaxation_and_ground_state": ["The learned potential PET-MAD, first guess at the structure, which DFT may not use (7 atoms): 14 s on 4 vCPUs (Intel Xeon).", "r²SCAN single point, 3 runs (7 atoms): from 6 s (108 k-points) to 10 s (108 k-points, spin-polarised) on 4 vCPUs (AMD EPYC), summing to 25 s.", "r²SCAN relaxation (7 atoms, 196 k-points, 9 steps): 19 s on 4 vCPUs (AMD EPYC).", "r²SCAN single point with band energies, 3 runs (7 atoms, 242 k-points): from 9 s (bands at 12 k-points) to 21 s (bands at 150 k-points) on 4 vCPUs (AMD EPYC), summing to 43 s.", "r²SCAN+SOC single point with band energies (7 atoms, 108 k-points, bands at 9 k-points): 17 s on 4 vCPUs (AMD EPYC).", "Together these used 7.9 vCPU-minutes."]}}